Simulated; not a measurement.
{"formula": "La2Ir3PtSn4", "space_group": "P-4m2", "property": "plasma frequency and Fermi velocity", "method": {"name": "r²SCAN", "program": "The DFT code and BoltzTraP2 26.3.1", "known_error": "In our tests on 28 metals, its plasma frequencies missed the measured ones by 13% in the median and were mostly too high, most of all in the magnets Fe and FeSn, at 1.7 and 2.6 times the measured."}, "notes": ["BoltzTraP2 interpolated the bands from 759 irreducible k-points. The sums over the Fermi surface are at 300 K, without spin–orbit coupling. The plasma frequency is Drude's, unscreened. All electrons are taken to have one mean free path λ, which isn't calculated. Correlations that make electrons heavier are left out.", "These are the figures of the magnetic order that is given, and can change much with that order."], "caution": "The crystal's structure or ground state is in some doubt; see the notes after the results.", "structure": {"cell": {"a": 4.509, "c": 10.89}, "sites": [["La", "2g", 0, 0.5, 0.254], ["Ir", "1a", 0, 0, 0], ["Ir", "2g", 0, 0.5, 0.6316], ["Pt", "1b", 0.5, 0.5, 0], ["Sn", "1c", 0.5, 0.5, 0.5], ["Sn", "1d", 0, 0, 0.5], ["Sn", "2g", 0, 0.5, 0.8687]], "relaxed_in": "r²SCAN", "starting_structure": "a calculated one from the Alexandria database"}, "values": {"plasma_frequency_eV": 3.49, "rms_fermi_velocity_1e5_m_per_s": 4.52, "resistivity_times_mean_free_path_1e-16_ohm_m2": 19.3, "lowest_plasma_frequency_eV": 1.62, "highest_plasma_frequency_eV": 4.12, "resistivity_times_mean_free_path_along_best_axis_1e-16_ohm_m2": 14.1, "resistivity_times_mean_free_path_along_worst_axis_1e-16_ohm_m2": 77.3}, "ground_state": {"method": "r²SCAN", "program": "dft", "energy_above_hull_meV_per_atom": 30, "magnetic_order": "antiferromagnetic", "kind_of_order_is_decided_in_this_method": false}, "notes_on_the_results": {"notes": ["The plasma frequency is 4.12 eV in the ab plane and 1.62 along c, with a root mean square of 3.49. On their own k-mesh, these sums have 0.50 states per eV and atom at the Fermi level.", "The resistivity times λ is 14.1 × 10⁻¹⁶ Ω m² in the ab plane and 77.3 along c, with a harmonic mean of 19.3.", "The remaining notes are on the crystal's structure and ground state.", "The magnetic order is undecided, since the lowest states are too close to rank with confidence. DFT often gives a metal weak moments that the real one lacks, so this one's may not be real."]}, "run_times": {"this_property": ["r²SCAN single point with band energies, 10 runs (20 atoms, 256 k-points, spin-polarised): from 78 s (bands at 60 k-points) to 6.1 min (bands at 379 k-points) on 16 vCPUs (AMD EPYC), summing to 42 min.", "BoltzTraP2, band interpolation and Boltzmann transport, 5 runs (20 atoms, 20 bands): from 3 s (27 irreducible k-points) to 9 s (759 irreducible k-points) on 4 vCPUs (Intel Xeon), summing to 25 s.", "Together these used 11 vCPU-hours."]}}